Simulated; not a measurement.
{"formula": "Y4InSnN2", "space_group": "P-6m2", "property": "relaxed structure and formation energy", "method": {"name": "r²SCAN", "program": "dft", "known_error": "On compounds other than oxides and halides in our tests, it missed measured formation enthalpies by 0.06 eV per atom and volumes by 1.6% on average. Its competing phases and elements may have used any of our builds. Put on one zero, their energies agreed within 0.13 meV per atom in nine of ten, but about one magnetic run in fifty ended in another state."}, "notes": ["A learned potential took the relaxation's first steps, and DFT finished it. No distortion of lower symmetry was looked for, except any that an order of spins or orbitals brings, so the crystal may be unstable against one.", "The values with spin–orbit coupling rest on a further run, with no atom moved. All the others leave it out.", "The hull is built from a list of measured and predicted phases of these elements, in the same method. Most of those were relaxed by a learned potential and then loosely by DFT, which in a few left the potential's cell as it was.", "In our tests the cohesive energies of 22 transition metals missed by 0.4 eV per atom on average, and a compound carries its elements' errors in proportion.", "The states at the Fermi level are averaged over about 0.1 eV.", "A label such as Y1 counts that element's sites, in the structure's order.", "Our list of phases has no other structure of this formula, so none was compared."], "structure": {"cell": {"a": 3.539, "c": 15.494}, "sites": [["Y", "2g", 0, 0, 0.3379], ["Y", "2h", "1/3", "2/3", 0.1672], ["In", "1a", 0, 0, 0], ["Sn", "1d", "1/3", "2/3", 0.5], ["N", "2i", "2/3", "1/3", 0.2535]], "relaxed_in": "r²SCAN", "before_relaxation": {"source": "a calculated one from the Open Quantum Materials Database", "space_group": "P-6m2", "cell": {"a": 3.533, "c": 15.607}, "sites": [["Y", "2g", 0, 0, 0.3368], ["Y", "2h", "1/3", "2/3", 0.1664], ["In", "1a", 0, 0, 0], ["Sn", "1d", "1/3", "2/3", 0.5], ["N", "2i", "2/3", "1/3", 0.2523]]}}, "values": {"formation_energy_eV_per_atom": -1.252, "energy_above_hull_meV_per_atom": 118, "cohesive_energy_eV_per_atom": 5.22, "band_gap_eV": 0.0, "states_at_fermi_level_per_eV_per_atom": 0.43, "unenhanced_sommerfeld_coefficient_mJ_per_K2_per_mol_of_atoms": 1.01, "density_g_per_cm3": 6.1, "volume_Å3_per_atom": 21.01, "magnetic_order": "none", "formation_energy_with_spin_orbit_eV_per_atom": -1.254, "band_gap_with_spin_orbit_eV": 0.0, "states_at_fermi_level_with_spin_orbit_per_eV_per_atom": 0.43, "dimensions_of_bonding": 3, "is_polar": false, "nearest_neighbours_Å": {"Y–N": 2.43, "Y–Sn": 3.24, "Y–In": 3.3}, "neighbours": {"Y1": "3 N at 2.43 Å, 3 Sn at 3.24 Å and 9 Y (3 at 3.34 and 6 at 3.54 Å)", "Y2": "3 N at 2.44 Å, 3 In at 3.30 Å and 9 Y (3 at 3.34 and 6 at 3.54 Å)", "In": "6 Y at 3.30 Å and 6 In at 3.54 Å [anticuboctahedron]", "Sn": "6 Y at 3.24 Å and 6 Sn at 3.54 Å [anticuboctahedron]", "N": "6 Y (3 at 2.43 and 3 at 2.44 Å) [NY₆ octahedron, angles 87 to 94°]"}, "lowest_mixture_of_other_formulas": [{"formula": "YN", "space_group": "Fm-3m", "share_of_atoms": 0.5, "formation_energy_eV_per_atom": -1.959, "structure_is_from": "the Materials Project"}, {"formula": "Y5Sn4", "space_group": "Pnma", "share_of_atoms": 0.211, "formation_energy_eV_per_atom": -0.891, "structure_is_from": "the Materials Project"}, {"formula": "Y11In6Sn4", "space_group": "I4/mmm", "share_of_atoms": 0.164, "formation_energy_eV_per_atom": -0.764, "structure_is_by_analogy": true}, {"formula": "Y3In5", "space_group": "Pnma", "share_of_atoms": 0.125, "formation_energy_eV_per_atom": -0.621, "structure_is_from": "the Materials Project"}], "energy_above_that_mixture_meV_per_atom": 118}, "notes_on_the_results": {"notes": ["Through its 3 N, each Y shares edges with 3 Y, and corners with 9 Y (Y–N–Y 93 to 179°). That count leaves out In and Sn.", "The formation energy is relative to hcp Y (ferromagnetic in r²SCAN, unlike the real metal; the moments lower that metal by about 40 meV per Y atom), tetragonal In, grey Sn and N₂ molecules.", "No lower state came from starting with parallel or opposed spins."]}, "run_times": {"relaxation_and_ground_state": ["The learned potential PET-MAD, first guess at the structure, which DFT may not use (8 atoms): 14 s on 4 vCPUs (AMD EPYC).", "r²SCAN single point, 9 runs (8 atoms): from 9 s (300 k-points, light settings) to 19 s (300 k-points, spin-polarised, light settings) on 4 vCPUs (AMD EPYC), summing to 2.3 min.", "r²SCAN single point, 2 runs (16 atoms, 150 k-points, spin-polarised, light settings): 13 to 16 s each on 16 vCPUs (AMD EPYC).", "r²SCAN relaxation (8 atoms, 363 k-points, 5 steps): 23 s on 4 vCPUs (AMD EPYC).", "r²SCAN relaxation (8 atoms, 784 k-points, 4 steps): 14 s on 16 vCPUs (AMD EPYC).", "r²SCAN single point with band energies (8 atoms, 363 k-points, bands at 144 k-points): 20 s on 4 vCPUs (AMD EPYC).", "r²SCAN single point with density of states (8 atoms, 128 k-points, 1,024-point k-mesh for the density of states): 16 s on 4 vCPUs (AMD EPYC).", "r²SCAN+SOC single point with density of states (8 atoms, 128 k-points, 1,024-point k-mesh for the density of states): 16 s on 16 vCPUs (AMD EPYC).", "Together these used 30 vCPU-minutes."]}}